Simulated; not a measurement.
{"formula": "AlTa(PO4)2(SO4)", "space_group": "Cc", "property": "orbital make-up of the electronic states", "method": {"name": "r²SCAN, with Löwdin's projections of the states", "program": "our DFT code", "known_error": "In our tests on 61 crystals, our DFT code and VASP agreed within 0.05 eV on a centre and 1 point on a share nine times in ten, but another choice of orbitals often changes a share by 10 to 60% of itself, and typically moves a centre by 0.1 eV, or by 0.3 for an early metal's d and 0.7 for a metal's p."}, "notes": ["Our DFT code projects the states on free atoms' orbitals, made orthogonal by Löwdin's method, and our own script averages over energy, so counts and shares are approximate.", "A shell's centre is the mean energy of the middle 80% of its filled states, over all its element's atoms, and its marks are the means around their 10% and 90% points. Its count includes its share of the bonds, so a formally empty shell has one too.", "What a shell has below the lowest energy that is counted, as in the 2s bands of N, O and F, is left out, so its count can be short.", "Energies are from the valence-band top, and states are counted down to −12 eV. A shell may have gaps between its marks, so its centre is a mean and needn't be a level. Weight in a distant band can pull a mark far out, and the centre too.", "The shares of the highest filled and the lowest empty state are means over any states that are degenerate with them. Those within 0.3 eV can differ, since a flatter band nearby can outweigh that state.", "The rest of the states lies in shells that aren't named, such as most elements' outer s, or in no orbital, as between the atoms. Most metals' empty p shells aren't projected on, so their neighbours' counts and shares take in part of that weight.", "These states are calculated without spin–orbit coupling, which would split Ta 5d.", "The remaining notes are on the crystal's structure and ground state.", "In a wide-gap oxide of Ti, V, Nb, Ta, Mo or W, the gap in r²SCAN is typically 0 to 15% below the measured edge of absorption, by our tests."], "values": {"filled_shells": {"Al 3p": {"electrons_per_atom": 0.8, "centre_eV": -6.17, "lower_mark_eV": -9.2, "upper_mark_eV": -2.8}, "Ta 5d": {"electrons_per_atom": 2.4, "centre_eV": -5.14, "lower_mark_eV": -9.1, "upper_mark_eV": -2.0}, "P 3p": {"electrons_per_atom": 1.1, "centre_eV": -5.32, "lower_mark_eV": -7.3, "upper_mark_eV": -2.1}, "S 3p": {"electrons_per_atom": 1.2, "centre_eV": -7.19, "lower_mark_eV": -8.6, "upper_mark_eV": -3.7}, "O 2p": {"electrons_per_atom": 5.0, "centre_eV": -3.31, "lower_mark_eV": -7.6, "upper_mark_eV": -0.7}}, "shares_within_0.3_eV_of_the_valence_band_top_percent": {"O 2p": 97, "P 3p": 1, "Ta 5d": 1, "the rest": 2}, "shares_within_0.3_eV_of_the_conduction_band_bottom_percent": {"Ta 5d": 70, "O 2p": 20, "P 3p": 3, "S 3p": 1, "the rest": 6}, "shares_of_the_highest_filled_state_percent": {"O 2p": 97, "Ta 5d": 1, "P 3p": 1, "the rest": 2}, "shares_of_the_lowest_empty_state_percent": {"Ta 5d": 70, "O 2p": 18, "P 3p": 4, "S 3p": 1, "the rest": 7}}, "structure": {"cell": {"a": 14.701, "b": 8.468, "c": 8.758, "beta": 124.3}, "sites": [["Al", "4a", -0.003, 0.2479, -0.0013], ["Ta", "4a", 0.217, 0.2587, 0.6467], ["P", "4a", 0.0934, 0.4697, 0.8118], ["P", "4a", 0.4675, 0.4091, 0.8063], ["S", "4a", 0.254, 0.1159, 0.3194], ["O", "4a", 0.0311, 0.3689, 0.8616], ["O", "4a", 0.024, 0.424, 0.1493], ["O", "4a", 0.0717, 0.1712, 0.4741], ["O", "4a", 0.1518, 0.1801, 0.1647], ["O", "4a", 0.1682, 0.3623, 0.7792], ["O", "4a", 0.1822, 0.4319, 0.483], ["O", "4a", 0.2638, 0.1329, 0.4963], ["O", "4a", 0.258, 0.0588, 0.798], ["O", "4a", 0.346, 0.1889, 0.3283], ["O", "4a", 0.3685, 0.3284, 0.7974], ["O", "4a", 0.4696, 0.4182, 0.3427], ["O", "4a", 0.4596, 0.3739, 0.631]], "relaxed_in": "r²SCAN", "starting_structure": "a calculated one from the Materials Project"}, "ground_state": {"method": "r²SCAN", "program": "our DFT code", "energy_above_hull_meV_per_atom": 25, "magnetic_order": "none"}, "run_times": {"this_property": ["Our DFT code, r²SCAN single point with density of states (34 atoms, 4×4×4 k-mesh, 8×8×8 k-mesh for the density of states): 2.4 min on 16 vCPUs (AMD EPYC)."]}}